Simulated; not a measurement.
{"series": "Al0.75Sc0.25N with 1 X on cation sites and 1 Zr on cation sites, in a cell of 48 formula units, stress-free", "what_changes": "the element X", "about": "These values are gathered from the members' own records, and the series may have further members that aren't given here. A pair of members is compared in the methods that have both. The methods disagree on it if two put it in opposite orders, each by more than any stated margin, and it's otherwise too close to tell if one is within that margin. Signs are counted likewise. A percentage is null where the mean size is within the margin. Agreement between methods doesn't show that they're right.", "quantities": [{"quantity": "the rock salt phase's energy over the wurtzite phase's, in meV per formula unit", "methods_and_checks": ["DFT, from structures that the learned potential PET-MAD proposed. Each semilocal functional has its own relaxations, and any other method is a single point on those of r²SCAN+rVV10. Rock salt's cations are always quasi-random. The nearest checks against measurements follow, for r²SCAN+rVV10. The dopant's share past which rock salt is lower than wurtzite, against where it first appears in films: 33% off on 4 values (mark 25%). This missed our marks. It's 49% against 35 to 40% in AlScN, 37% against 58% in ZnMgO, and 19% against 30% in AlCrN."], "members": [{"member": "Mg", "r²SCAN+rVV10": 149.7, "r²SCAN": 194.6, "PBEsol": 67.6, "LDA": 46.7, "HSE06": 152.8}, {"member": "Ca", "r²SCAN+rVV10": 166.4, "r²SCAN": 211.5, "PBEsol": 83.2, "LDA": 62.6, "HSE06": 170.8}, {"member": "Zn", "r²SCAN+rVV10": 165.5, "r²SCAN": 210.6, "PBEsol": 83.2, "LDA": 63.3, "HSE06": 168.8}], "agreement": {"margin": 2.0, "all methods": {"on_each_member's_sign": {"agree": 3, "disagree": 0}, "on_each_pair's_order": {"agree": 2, "disagree": 0, "too_close_to_tell": 1}}, "r²SCAN against r²SCAN+rVV10": {"on_each_member's_sign": {"agree": 3, "disagree": 0}, "on_each_pair's_order": {"agree": 2, "disagree": 0, "too_close_to_tell": 1}, "mean_difference": 45.0, "mean_absolute_difference_as_percent_of_the_mean_size": 28.1, "mean_absolute_difference_in_changes_between_members_as_percent_of_their_mean_size": 1.2}, "PBEsol against r²SCAN+rVV10": {"on_each_member's_sign": {"agree": 3, "disagree": 0}, "on_each_pair's_order": {"agree": 2, "disagree": 0, "too_close_to_tell": 1}, "mean_difference": -82.5, "mean_absolute_difference_as_percent_of_the_mean_size": 51.4, "mean_absolute_difference_in_changes_between_members_as_percent_of_their_mean_size": 6.6}, "LDA against r²SCAN+rVV10": {"on_each_member's_sign": {"agree": 3, "disagree": 0}, "on_each_pair's_order": {"agree": 2, "disagree": 0, "too_close_to_tell": 1}, "mean_difference": -103.0, "mean_absolute_difference_as_percent_of_the_mean_size": 64.2, "mean_absolute_difference_in_changes_between_members_as_percent_of_their_mean_size": 9.6}, "HSE06 against r²SCAN+rVV10": {"on_each_member's_sign": {"agree": 3, "disagree": 0}, "on_each_pair's_order": {"agree": 2, "disagree": 0, "too_close_to_tell": 1}, "mean_difference": 3.6, "mean_absolute_difference_as_percent_of_the_mean_size": 2.2, "mean_absolute_difference_in_changes_between_members_as_percent_of_their_mean_size": 7.8}}}, {"quantity": "the wurtzite phase's gap, in eV", "methods_and_checks": ["DFT, from structures that the learned potential PET-MAD proposed. Each semilocal functional has its own relaxations, and any other method is a single point on those of r²SCAN+rVV10. The gap counts a defect's level. The nearest checks against measurements follow. The HSE06 gap, against AlScN, AlBN, AlYN and ZnMgO films: 12% off on 13 values (mark 10%); the changes are 39% off; 7 of 8 go the right way. This missed our marks."], "members": [{"member": "Mg", "r²SCAN+rVV10": 3.83, "r²SCAN": 3.85, "PBEsol": 3.35, "LDA": 3.32, "HSE06": 4.71}, {"member": "Ca", "r²SCAN+rVV10": 3.75, "r²SCAN": 3.76, "PBEsol": 3.3, "LDA": 3.27, "HSE06": 4.67}, {"member": "Zn", "r²SCAN+rVV10": 3.61, "r²SCAN": 3.63, "PBEsol": 3.18, "LDA": 3.13, "HSE06": 4.53}], "agreement": {"margin": 0.03, "all methods": {"on_each_member's_sign": {"agree": 3, "disagree": 0}, "on_each_pair's_order": {"agree": 3, "disagree": 0}}, "r²SCAN against r²SCAN+rVV10": {"on_each_member's_sign": {"agree": 3, "disagree": 0}, "on_each_pair's_order": {"agree": 3, "disagree": 0}, "mean_difference": 0.0167, "mean_absolute_difference_as_percent_of_the_mean_size": 0.4, "mean_absolute_difference_in_changes_between_members_as_percent_of_their_mean_size": 4.5}, "PBEsol against r²SCAN+rVV10": {"on_each_member's_sign": {"agree": 3, "disagree": 0}, "on_each_pair's_order": {"agree": 3, "disagree": 0}, "mean_difference": -0.453, "mean_absolute_difference_as_percent_of_the_mean_size": 12.2, "mean_absolute_difference_in_changes_between_members_as_percent_of_their_mean_size": 22.7}, "LDA against r²SCAN+rVV10": {"on_each_member's_sign": {"agree": 3, "disagree": 0}, "on_each_pair's_order": {"agree": 3, "disagree": 0}, "mean_difference": -0.49, "mean_absolute_difference_as_percent_of_the_mean_size": 13.1, "mean_absolute_difference_in_changes_between_members_as_percent_of_their_mean_size": 13.6}, "HSE06 against r²SCAN+rVV10": {"on_each_member's_sign": {"agree": 3, "disagree": 0}, "on_each_pair's_order": {"agree": 3, "disagree": 0}, "mean_difference": 0.907, "mean_absolute_difference_as_percent_of_the_mean_size": 24.3, "mean_absolute_difference_in_changes_between_members_as_percent_of_their_mean_size": 18.2}}}, {"quantity": "the barrier to uniform reversal by the layered hexagonal structure, in meV per formula unit", "methods_and_checks": ["DFT, from structures that the learned potential PET-MAD proposed. Each semilocal functional has its own relaxations, and any other method is a single point on those of r²SCAN+rVV10. A barrier is its top over the starting state, so it leaves out the larger climb from any lower structure on the way. Barriers have no measured values. The nearest checks against measurements follow, for r²SCAN+rVV10. The steepest slope of a uniform reversal's energy against its polarisation, in stress-free cells, against alloy films' coercive fields: 4.0 times as large on 9 values (mark 50%). This missed our marks. In clamped AlScN it's 6 times. Films switch by nuclei and moving walls. That slope's relative changes, against those of coercive fields: the changes are 39% off; 12 of 14 go the right way. This met our marks."], "members": [{"member": "Mg", "r²SCAN+rVV10": 108.6, "r²SCAN": 117.9, "PBEsol": 76.2, "LDA": 70.4, "HSE06": 105.7}, {"member": "Ca", "r²SCAN+rVV10": 117.6, "r²SCAN": 127.1, "PBEsol": 83.3, "LDA": 77.7, "HSE06": 114.7}, {"member": "Zn", "r²SCAN+rVV10": 115.2, "r²SCAN": 124.8, "PBEsol": 81.4, "LDA": 75.8, "HSE06": 112.3}], "agreement": {"margin": 2.0, "all methods": {"on_each_member's_sign": {"agree": 3, "disagree": 0}, "on_each_pair's_order": {"agree": 2, "disagree": 0, "too_close_to_tell": 1}}, "r²SCAN against r²SCAN+rVV10": {"on_each_member's_sign": {"agree": 3, "disagree": 0}, "on_each_pair's_order": {"agree": 3, "disagree": 0}, "mean_difference": 9.47, "mean_absolute_difference_as_percent_of_the_mean_size": 8.3, "mean_absolute_difference_in_changes_between_members_as_percent_of_their_mean_size": 3.3}, "PBEsol against r²SCAN+rVV10": {"on_each_member's_sign": {"agree": 3, "disagree": 0}, "on_each_pair's_order": {"agree": 2, "disagree": 0, "too_close_to_tell": 1}, "mean_difference": -33.5, "mean_absolute_difference_as_percent_of_the_mean_size": 29.4, "mean_absolute_difference_in_changes_between_members_as_percent_of_their_mean_size": 21.1}, "LDA against r²SCAN+rVV10": {"on_each_member's_sign": {"agree": 3, "disagree": 0}, "on_each_pair's_order": {"agree": 2, "disagree": 0, "too_close_to_tell": 1}, "mean_difference": -39.2, "mean_absolute_difference_as_percent_of_the_mean_size": 34.4, "mean_absolute_difference_in_changes_between_members_as_percent_of_their_mean_size": 18.9}, "HSE06 against r²SCAN+rVV10": {"on_each_member's_sign": {"agree": 3, "disagree": 0}, "on_each_pair's_order": {"agree": 3, "disagree": 0}, "mean_difference": -2.9, "mean_absolute_difference_as_percent_of_the_mean_size": 2.5, "mean_absolute_difference_in_changes_between_members_as_percent_of_their_mean_size": 0.0}}}, {"quantity": "the barrier on the lowest free path found, in meV per formula unit", "methods_and_checks": ["DFT, from structures that the learned potential PET-MAD proposed. Each semilocal functional has its own relaxations, and any other method is a single point on those of r²SCAN+rVV10. A barrier is its top over the starting state, so it leaves out the larger climb from any lower structure on the way. On a free path the rows of atoms needn't reverse in step, so its barrier depends on the cell's size. The main method is r²SCAN+rVV10. The other methods have only the saddle that is highest in the main one. Barriers have no measured values. The nearest checks against measurements follow, for r²SCAN+rVV10. The steepest slope of a uniform reversal's energy against its polarisation, in stress-free cells, against alloy films' coercive fields: 4.0 times as large on 9 values (mark 50%). This missed our marks. In clamped AlScN it's 6 times. Films switch by nuclei and moving walls. That slope's relative changes, against those of coercive fields: the changes are 39% off; 12 of 14 go the right way. This met our marks."], "members": [{"member": "Mg", "r²SCAN+rVV10": 73.8, "r²SCAN": 71.8, "PBEsol": 68.4, "LDA": 70.0, "HSE06": 70.1}, {"member": "Ca", "r²SCAN+rVV10": 73.7, "r²SCAN": 71.6, "PBEsol": 68.5, "LDA": 70.4, "HSE06": 70.0}, {"member": "Zn", "r²SCAN+rVV10": 73.0, "r²SCAN": 70.7, "PBEsol": 68.1, "LDA": 70.1, "HSE06": 69.2}], "agreement": {"margin": 2.0, "all methods": {"on_each_member's_sign": {"agree": 3, "disagree": 0}, "on_each_pair's_order": {"agree": 0, "disagree": 0, "too_close_to_tell": 3}}, "r²SCAN against r²SCAN+rVV10": {"on_each_member's_sign": {"agree": 3, "disagree": 0}, "on_each_pair's_order": {"agree": 0, "disagree": 0, "too_close_to_tell": 3}, "mean_difference": -2.13, "mean_absolute_difference_as_percent_of_the_mean_size": 2.9, "mean_absolute_difference_in_changes_between_members_as_percent_of_their_mean_size": null}, "PBEsol against r²SCAN+rVV10": {"on_each_member's_sign": {"agree": 3, "disagree": 0}, "on_each_pair's_order": {"agree": 0, "disagree": 0, "too_close_to_tell": 3}, "mean_difference": -5.17, "mean_absolute_difference_as_percent_of_the_mean_size": 7.0, "mean_absolute_difference_in_changes_between_members_as_percent_of_their_mean_size": null}, "LDA against r²SCAN+rVV10": {"on_each_member's_sign": {"agree": 3, "disagree": 0}, "on_each_pair's_order": {"agree": 0, "disagree": 0, "too_close_to_tell": 3}, "mean_difference": -3.33, "mean_absolute_difference_as_percent_of_the_mean_size": 4.5, "mean_absolute_difference_in_changes_between_members_as_percent_of_their_mean_size": null}, "HSE06 against r²SCAN+rVV10": {"on_each_member's_sign": {"agree": 3, "disagree": 0}, "on_each_pair's_order": {"agree": 0, "disagree": 0, "too_close_to_tell": 3}, "mean_difference": -3.73, "mean_absolute_difference_as_percent_of_the_mean_size": 5.1, "mean_absolute_difference_in_changes_between_members_as_percent_of_their_mean_size": null}}}, {"quantity": "the polarisation that reverses by the layered hexagonal structure, in μC/cm²", "methods_and_checks": ["DFT, from structures that the learned potential PET-MAD proposed. Each semilocal functional has its own relaxations, and any other method is a single point on those of r²SCAN+rVV10. The nearest checks against measurements follow, for r²SCAN+rVV10. The polarisation, against the remanent one of AlScN, AlBN, AlYN, AlGdN, GaScN and ZnMgO films: 7% off on 15 values (mark 10%); the changes are 37% off; 6 of 6 go the right way. This met our marks."], "members": [{"member": "Mg", "r²SCAN+rVV10": 114.7, "r²SCAN": 115.1, "PBEsol": 113.3, "LDA": 114.1}, {"member": "Ca", "r²SCAN+rVV10": 114.3, "r²SCAN": 114.6, "PBEsol": 112.8, "LDA": 113.6}, {"member": "Zn", "r²SCAN+rVV10": 115.4, "r²SCAN": 115.8, "PBEsol": 114.1, "LDA": 114.9}], "agreement": {"margin": 0.3, "all methods": {"on_each_member's_sign": {"agree": 3, "disagree": 0}, "on_each_pair's_order": {"agree": 3, "disagree": 0}}, "r²SCAN against r²SCAN+rVV10": {"on_each_member's_sign": {"agree": 3, "disagree": 0}, "on_each_pair's_order": {"agree": 3, "disagree": 0}, "mean_difference": 0.367, "mean_absolute_difference_as_percent_of_the_mean_size": 0.3, "mean_absolute_difference_in_changes_between_members_as_percent_of_their_mean_size": 9.1}, "PBEsol against r²SCAN+rVV10": {"on_each_member's_sign": {"agree": 3, "disagree": 0}, "on_each_pair's_order": {"agree": 3, "disagree": 0}, "mean_difference": -1.4, "mean_absolute_difference_as_percent_of_the_mean_size": 1.2, "mean_absolute_difference_in_changes_between_members_as_percent_of_their_mean_size": 18.2}, "LDA against r²SCAN+rVV10": {"on_each_member's_sign": {"agree": 3, "disagree": 0}, "on_each_pair's_order": {"agree": 3, "disagree": 0}, "mean_difference": -0.6, "mean_absolute_difference_as_percent_of_the_mean_size": 0.5, "mean_absolute_difference_in_changes_between_members_as_percent_of_their_mean_size": 18.2}}}]}